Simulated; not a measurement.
{"formula": "SmPtGe", "space_group": "Pmmn", "property": "relaxed structure and formation energy", "method": {"name": "r²SCAN", "program": "our DFT code", "known_error": "On compounds of trivalent lanthanides with 4f in the core in our tests, it missed measured volumes by 1.5% and five formation enthalpies by 0.1 eV per atom on average. Its competing phases and elements may have used any of our builds. Put on one zero, their energies agreed within 0.13 meV per atom in nine of ten, but about one magnetic run in fifty ended in another state."}, "notes": ["A learned potential took the relaxation's first steps, and DFT finished it. No distortion of lower symmetry was looked for, except any that an order of spins or orbitals brings, so the crystal may be unstable against one.", "The values with spin–orbit coupling rest on a further run, with no atom moved. All the others leave it out. In our tests on six compounds, our DFT code and VASP differed by 0.01 eV per atom on average in the coupling's effect on the formation energy. The coupling's change in the states at the Fermi level is from a coarse mesh of k-points, which in our tests left it up to 0.06 per eV per atom off.", "The hull is built from a list of measured and predicted phases of these elements, in the same method. Most of those were relaxed by a learned potential and then loosely by DFT, which in a few left the potential's cell as it was.", "The states at the Fermi level are averaged over about 0.1 eV.", "A label such as Sm1 counts that element's sites, in the structure's order.", "The formation energy is relative to rhombohedral Sm, fcc Pt and diamond Ge.", "Sm is calculated as trivalent, with its 4f electrons held in the core, so their moment and levels are left out. Its PAW file is pslibrary's, regenerated with an added f projector that was set by agreement with VASP.", "Holding 4f in the core leaves false steps in formation energy from one lanthanide to the next. The energy above the hull mostly cancels these steps. A frozen 4f shell overstates the lanthanides' contraction.", "Its values with spin–orbit coupling are our DFT code's without it, plus the changes that VASP finds in r²SCAN, since our DFT code can't add it with our PAW files that hold 4f electrons in the core."], "values": {"formation_energy_eV_per_atom": -1.218, "energy_above_hull_meV_per_atom": 0, "band_gap_eV": 0.0, "states_at_fermi_level_per_eV_per_atom": 0.3, "unenhanced_sommerfeld_coefficient_mJ_per_K2_per_mol_of_atoms": 0.7, "density_g_per_cm3": 11.49, "volume_Å3_per_atom": 20.14, "magnetic_order_without_4f_moments": "none", "formation_energy_with_spin_orbit_eV_per_atom": -1.199, "band_gap_with_spin_orbit_eV": 0.0, "states_at_fermi_level_with_spin_orbit_per_eV_per_atom": 0.31, "dimensions_of_bonding": 3, "is_polar": false, "nearest_neighbours_Å": {"Pt–Ge": 2.56, "Sm–Pt": 2.96, "Sm–Ge": 3.04}, "neighbours": {"Sm1": "6 Ge (4 at 3.04 and 2 at 3.10 Å), 6 Pt (4 at 3.23 and 2 at 3.25 Å) and 4 Sm (2 at 3.62 and 2 at 3.83 Å)", "Sm2": "6 Pt (2 at 3.10 and 4 at 3.16 Å), 6 Ge (2 at 3.20 and 4 at 3.21 Å) and 4 Sm (2 at 3.69 and 2 at 3.83 Å)", "Sm3": "6 Pt at 2.96 to 3.19 Å, 6 Ge (2 at 3.06, 2 at 3.21 and 2 at 3.25 Å) and 2 Sm at 3.62 and 3.69 Å", "Pt1": "3 Ge (2 at 2.56 and 1 at 2.58 Å), 6 Sm at 2.96 to 3.25 Å and 1 Pt at 3.14 Å", "Pt2": "4 Ge (2 at 2.57, 1 at 2.62 and 1 at 2.87 Å) and 6 Sm at 3.05 to 3.23 Å", "Ge1": "4 Pt (2 at 2.57, 1 at 2.58 and 1 at 2.87 Å) and 6 Sm (2 at 3.06, 1 at 3.10 and 3 at 3.21 Å)", "Ge2": "3 Pt (2 at 2.56 and 1 at 2.62 Å), 1 Ge at 2.73 Å and 6 Sm at 3.04 to 3.25 Å"}, "lowest_mixture_of_other_formulas": [{"formula": "Sm3Pt2Ge3", "space_group": "Cmcm", "share_of_atoms": 0.667, "formation_energy_eV_per_atom": -1.153, "structure_is_from": "Alexandria"}, {"formula": "SmPt2Ge", "space_group": "Pnma", "share_of_atoms": 0.333, "formation_energy_eV_per_atom": -1.086, "structure_is_by_analogy": true}], "energy_above_that_mixture_meV_per_atom": -87}, "structure": {"origin_choice": 2, "cell": {"a": 4.422, "b": 14.402, "c": 7.59}, "sites": [["Sm", "2a", 0.25, 0.25, 0.2032], ["Sm", "2b", 0.25, 0.75, 0.208], ["Sm", "4e", 0.25, 0.0026, 0.29], ["Pt", "4e", 0.25, 0.1411, 0.5783], ["Pt", "4e", 0.25, 0.5988, 0.9173], ["Ge", "4e", 0.25, 0.1005, 0.9094], ["Ge", "4e", 0.25, 0.6552, 0.5888]], "relaxed_in": "r²SCAN", "before_relaxation": {"source": "a calculated one from the Materials Project", "space_group": "Pmmn", "origin_choice": 2, "cell": {"a": 4.42, "b": 14.408, "c": 7.605}, "sites": [["Sm", "2a", 0.25, 0.25, 0.2039], ["Sm", "2b", 0.25, 0.75, 0.2079], ["Sm", "4e", 0.25, 0.0024, 0.2901], ["Pt", "4e", 0.25, 0.1407, 0.5787], ["Pt", "4e", 0.25, 0.5985, 0.917], ["Ge", "4e", 0.25, 0.1005, 0.9097], ["Ge", "4e", 0.25, 0.6553, 0.589]]}}, "notes_on_the_results": {"notes": ["Another structure of this formula, one from the Materials Project in space group Pnma, lies 17 meV per atom above the crystal.", "The relaxed crystal is itself among the listed phases, one from the Materials Project, and the Materials Project or the COD lists a sample in its space group.", "No lower state came from starting with parallel spins."]}, "run_times": {"relaxation_and_ground_state": ["The learned potential PET-OMat, first guess at the structure, which DFT may not use (24 atoms): 7 s on 4 vCPUs (AMD EPYC).", "Our DFT code, r²SCAN single point, 2 runs (24 atoms): 33 s (72 k-points, light settings) and 72 s (24 k-points, spin-polarised) on 4 vCPUs (Intel Xeon).", "Our DFT code, r²SCAN single point, 3 runs (24 atoms): from 28 s (72 k-points, spin-polarised, light settings) to 32 s (210 k-points) on 16 vCPUs (Intel Xeon), summing to 91 s.", "Our DFT code, r²SCAN relaxation (24 atoms, 80 k-points, 6 steps): 46 s on 16 vCPUs (Intel Xeon).", "Our DFT code, r²SCAN single point with band energies (24 atoms, 96 k-points, bands at 126 k-points): 75 s on 16 vCPUs (Intel Xeon)."]}}